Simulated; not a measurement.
{"formula": "Nb5Ru", "space_group": "Cmmm", "property": "relaxed structure and formation energy", "method": {"name": "r²SCAN", "program": "dft", "known_error": "On alloys and other crystals with few anions or none in our tests, it missed measured formation enthalpies by 0.05 eV per atom and volumes by 1.5% on average. Its competing phases and elements may have used any of our builds. Put on one zero, their energies agreed within 0.13 meV per atom in nine of ten, but about one magnetic run in fifty ended in another state."}, "notes": ["A learned potential took the relaxation's first steps, and DFT finished it. No distortion of lower symmetry was looked for, except any that an order of spins or orbitals brings, so the crystal may be unstable against one.", "The hull is built from a list of measured and predicted phases of these elements, in the same method. Most of those were relaxed by a learned potential and then loosely by DFT, which in a few left the potential's cell as it was.", "In our tests the cohesive energies of 22 transition metals missed by 0.4 eV per atom on average, and a compound carries its elements' errors in proportion.", "The states at the Fermi level are averaged over about 0.1 eV.", "A label such as Nb1 counts that element's sites, in the structure's order.", "The formation energy is relative to bcc Nb and hcp Ru.", "Our list of phases has no other structure of this formula, so none was compared."], "values": {"formation_energy_eV_per_atom": -0.174, "energy_above_hull_meV_per_atom": 4, "cohesive_energy_eV_per_atom": 6.58, "band_gap_eV": 0.0, "states_at_fermi_level_per_eV_per_atom": 0.73, "unenhanced_sommerfeld_coefficient_mJ_per_K2_per_mol_of_atoms": 1.71, "density_g_per_cm3": 9.13, "volume_Å3_per_atom": 17.14, "magnetic_order": "none", "dimensions_of_bonding": 3, "is_polar": false, "nearest_neighbours_Å": {"Nb–Ru": 2.76, "Nb–Nb": 2.79}, "neighbours": {"Nb1": "10 Nb (4 at 2.79, 4 at 3.21 and 2 at 3.23 Å) and 4 Ru at 2.82 Å", "Nb2": "2 Ru at 2.76 Å and 12 Nb at 2.82 to 3.34 Å", "Nb3": "12 Nb (8 at 2.79 to 2.87 and 4 at 3.23 to 3.29 Å) and 2 Ru at 3.24 Å", "Ru": "12 Nb (4 at 2.76, 4 at 2.82 and 4 at 3.24 Å) and 2 Ru at 3.23 Å"}, "lowest_mixture_of_other_formulas": [{"formula": "Nb7Ru", "space_group": "I4/mmm", "share_of_atoms": 0.667, "formation_energy_eV_per_atom": -0.143, "structure_is_from": "Alexandria"}, {"formula": "Nb3Ru", "space_group": "P4/mmm", "share_of_atoms": 0.333, "formation_energy_eV_per_atom": -0.247, "structure_is_from": "OQMD"}], "energy_above_that_mixture_meV_per_atom": 4}, "structure": {"cell": {"a": 4.622, "b": 13.762, "c": 3.233}, "sites": [["Nb", "2a", 0, 0, 0], ["Nb", "4i", 0, 0.3378, 0], ["Nb", "4j", 0, 0.1651, 0.5], ["Ru", "2c", 0.5, 0, 0.5]], "relaxed_in": "r²SCAN", "before_relaxation": {"source": "a calculated one from the Open Quantum Materials Database", "space_group": "Cmmm", "cell": {"a": 4.625, "b": 13.847, "c": 3.252}, "sites": [["Nb", "2a", 0, 0, 0], ["Nb", "4i", 0, 0.3373, 0], ["Nb", "4j", 0, 0.1652, 0.5], ["Ru", "2c", 0.5, 0, 0.5]]}}, "notes_on_the_results": {"notes": ["The relaxed crystal is itself among the listed phases, one from OQMD.", "No lower state came from starting with parallel or opposed spins."]}, "run_times": {"relaxation_and_ground_state": ["The learned potential PET-MAD, first guess at the structure, which DFT may not use (6 atoms): 11 s on 4 vCPUs (AMD EPYC).", "r²SCAN single point, 10 runs: from 7 s (6 atoms, 336 k-points, light settings) to 26 s (12 atoms, 160 k-points, spin-polarised, light settings) on 4 vCPUs, summing to 2.3 min.", "r²SCAN single point, 2 runs (12 atoms, spin-polarised, light settings): 9 s (160 k-points) and 14 s (168 k-points) on 16 vCPUs (AMD EPYC).", "r²SCAN relaxation (6 atoms, 360 k-points, 7 steps): 26 s on 4 vCPUs (Intel Xeon).", "r²SCAN relaxation (6 atoms, 864 k-points, 6 steps): 11 s on 16 vCPUs (AMD EPYC).", "r²SCAN single point with band energies (6 atoms, 432 k-points, bands at 358 k-points): 6 s on 16 vCPUs (AMD EPYC).", "Together these used 22 vCPU-minutes."]}}